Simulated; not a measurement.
{"series": "A metal's adatom takes a ligand from the terrace and desorbs (the metal and its face: Ru on Ru(10-10); the element that it takes: Cl; the atoms of that element that it already has: 2; the atoms of that element on the cell's terrace: 4)", "what_changes": "its other ligands, which are O atoms", "about": "These values are gathered from the members' own records, and the series may have further members that aren't given here. A pair of members is compared in the methods that have both. The methods disagree on it if two put it in opposite orders, each by more than any stated margin, and it's otherwise too close to tell if one is within that margin. Signs are counted likewise. A percentage is null where the mean size is within the margin. Agreement between methods doesn't show that they're right.", "quantities": [{"quantity": "the barrier to the ligand's uptake, from the lowest earlier minimum, in eV", "methods_and_checks": [{"for": ["0"], "about": "Plane-wave PAW DFT on slabs in the DFT code, with no zero-point terms. A learned potential proposed the structures, r²SCAN+rVV10 converged them, and any other method is a single point on those. This sort of step hasn't been checked against measurements. In a related check of 14 measured bonds of H, O, Cl and I atoms to metals, r²SCAN+rVV10 overbound by a mean 12% (28% in the four with a halogen), where RPBE erred by 5%. The methods' agreement is therefore also counted without them. Each member's path starts from just one arrangement. So a difference of several tenths of an eV, or as much as a barrier itself, may only reflect the side from which the ligand comes, or a missed path."}, {"for": ["1"], "about": "Plane-wave PAW DFT on slabs in the DFT code, with no zero-point terms. A learned potential proposed the structures, r²SCAN+rVV10 converged them, and any other method is a single point on those. This sort of step hasn't been checked against measurements. In a related check of 14 measured bonds of H, O, Cl and I atoms to metals, r²SCAN+rVV10 overbound by a mean 12% (28% in the four with a halogen), where RPBE erred by 5%. RPBE has no dispersion term, so can put a state that dispersion binds, as it does a large adsorbed molecule, far too high. The methods' agreement is therefore also counted without it. Each member's path starts from just one arrangement. So a difference of several tenths of an eV, or as much as a barrier itself, may only reflect the side from which the ligand comes, or a missed path."}], "members": [{"member": "0", "note": "Its own record lists a doubt.", "r²SCAN+rVV10": 0.26, "rev-vdW-DF2": 0.2, "RPBE": 0.04}, {"member": "1", "note": "Its own record lists a doubt. Its saddle is very loose, or another motion's. At the barrier's saddle another adsorbed Cl moves most.", "r²SCAN+rVV10": 0.23, "rev-vdW-DF2": 0.21, "RPBE": 0.21}], "agreement": {"margin": 0.03, "rev-vdW-DF2 against r²SCAN+rVV10": {"on_each_member's_sign": {"agree": 2, "disagree": 0}, "on_each_pair's_order": {"agree": 0, "disagree": 0, "too_close_to_tell": 1}, "mean_difference": -0.04, "mean_absolute_difference_as_percent_of_the_mean_size": 16.3, "mean_absolute_difference_in_changes_between_members_as_percent_of_their_mean_size": null}, "RPBE against r²SCAN+rVV10": {"on_each_member's_sign": {"agree": 2, "disagree": 0}, "on_each_pair's_order": {"agree": 0, "disagree": 0, "too_close_to_tell": 1}, "mean_difference": -0.12, "mean_absolute_difference_as_percent_of_the_mean_size": 49.0, "mean_absolute_difference_in_changes_between_members_as_percent_of_their_mean_size": null}}}, {"quantity": "the reaction energy of the ligand's uptake, to the lowest adsorbed product found, in eV", "methods_and_checks": [{"for": ["0"], "about": "Plane-wave PAW DFT on slabs in the DFT code, with no zero-point terms. A learned potential proposed the structures, r²SCAN+rVV10 converged them, and any other method is a single point on those. This sort of step hasn't been checked against measurements. In a related check of 14 measured bonds of H, O, Cl and I atoms to metals, r²SCAN+rVV10 overbound by a mean 12% (28% in the four with a halogen), where RPBE erred by 5%. The methods' agreement is therefore also counted without them."}, {"for": ["1"], "about": "Plane-wave PAW DFT on slabs in the DFT code, with no zero-point terms. A learned potential proposed the structures, r²SCAN+rVV10 converged them, and any other method is a single point on those. This sort of step hasn't been checked against measurements. In a related check of 14 measured bonds of H, O, Cl and I atoms to metals, r²SCAN+rVV10 overbound by a mean 12% (28% in the four with a halogen), where RPBE erred by 5%. RPBE has no dispersion term, so can put a state that dispersion binds, as it does a large adsorbed molecule, far too high. The methods' agreement is therefore also counted without it."}], "members": [{"member": "0", "note": "Its own record lists a doubt.", "r²SCAN+rVV10": 0.16, "rev-vdW-DF2": 0.07, "RPBE": -0.12}, {"member": "1", "note": "Its own record lists a doubt.", "rev-vdW-DF2": 0.13}]}, {"quantity": "the desorption energy of the lowest adsorbed product found, in eV", "methods_and_checks": [{"for": ["0"], "about": "Plane-wave PAW DFT on slabs in the DFT code, with no zero-point terms. A learned potential proposed the structures, r²SCAN+rVV10 converged them, and any other method is a single point on those. This sort of step hasn't been checked against measurements. In a related check of 14 measured bonds of H, O, Cl and I atoms to metals, r²SCAN+rVV10 overbound by a mean 12% (28% in the four with a halogen), where RPBE erred by 5%. The methods' agreement is therefore also counted without them."}, {"for": ["1"], "about": "Plane-wave PAW DFT on slabs in the DFT code, with no zero-point terms. A learned potential proposed the structures, r²SCAN+rVV10 converged them, and any other method is a single point on those. This sort of step hasn't been checked against measurements. In a related check of 14 measured bonds of H, O, Cl and I atoms to metals, r²SCAN+rVV10 overbound by a mean 12% (28% in the four with a halogen), where RPBE erred by 5%. RPBE has no dispersion term, so can put a state that dispersion binds, as it does a large adsorbed molecule, far too high. The methods' agreement is therefore also counted without it."}], "members": [{"member": "0", "note": "Its own record lists a doubt.", "r²SCAN+rVV10": 6.16, "rev-vdW-DF2": 6.05, "RPBE": 3.81}, {"member": "1", "note": "Its own record lists a doubt.", "r²SCAN+rVV10": 6.93, "rev-vdW-DF2": 6.34, "RPBE": 3.54}], "agreement": {"margin": 0.03, "all methods but RPBE": {"on_each_member's_sign": {"agree": 2, "disagree": 0}, "on_each_pair's_order": {"agree": 1, "disagree": 0}}, "all methods": {"on_each_member's_sign": {"agree": 2, "disagree": 0}, "on_each_pair's_order": {"agree": 0, "disagree": 1}}, "rev-vdW-DF2 against r²SCAN+rVV10": {"on_each_member's_sign": {"agree": 2, "disagree": 0}, "on_each_pair's_order": {"agree": 1, "disagree": 0}, "mean_difference": -0.35, "mean_absolute_difference_as_percent_of_the_mean_size": 5.3, "mean_absolute_difference_in_changes_between_members_as_percent_of_their_mean_size": 62.3}, "RPBE against r²SCAN+rVV10": {"on_each_member's_sign": {"agree": 2, "disagree": 0}, "on_each_pair's_order": {"agree": 0, "disagree": 1}, "mean_difference": -2.87, "mean_absolute_difference_as_percent_of_the_mean_size": 43.9, "mean_absolute_difference_in_changes_between_members_as_percent_of_their_mean_size": 135.1}}}, {"quantity": "the reaction energy, to the product in the gas, in eV", "methods_and_checks": [{"for": ["0"], "about": "Plane-wave PAW DFT on slabs in the DFT code, with no zero-point terms. A learned potential proposed the structures, r²SCAN+rVV10 converged them, and any other method is a single point on those. This sort of step hasn't been checked against measurements. In a related check of 14 measured bonds of H, O, Cl and I atoms to metals, r²SCAN+rVV10 overbound by a mean 12% (28% in the four with a halogen), where RPBE erred by 5%. The methods' agreement is therefore also counted without them."}, {"for": ["1"], "about": "Plane-wave PAW DFT on slabs in the DFT code, with no zero-point terms. A learned potential proposed the structures, r²SCAN+rVV10 converged them, and any other method is a single point on those. This sort of step hasn't been checked against measurements. In a related check of 14 measured bonds of H, O, Cl and I atoms to metals, r²SCAN+rVV10 overbound by a mean 12% (28% in the four with a halogen), where RPBE erred by 5%. RPBE has no dispersion term, so can put a state that dispersion binds, as it does a large adsorbed molecule, far too high. The methods' agreement is therefore also counted without it."}], "members": [{"member": "0", "note": "Its own record lists a doubt.", "r²SCAN+rVV10": 6.32, "rev-vdW-DF2": 6.11, "RPBE": 3.69}, {"member": "1", "note": "Its own record lists a doubt.", "r²SCAN+rVV10": 7.08, "rev-vdW-DF2": 6.47, "RPBE": 3.69}], "agreement": {"margin": 0.03, "all methods but RPBE": {"on_each_member's_sign": {"agree": 2, "disagree": 0}, "on_each_pair's_order": {"agree": 1, "disagree": 0}}, "all methods": {"on_each_member's_sign": {"agree": 2, "disagree": 0}, "on_each_pair's_order": {"agree": 0, "disagree": 0, "too_close_to_tell": 1}}, "rev-vdW-DF2 against r²SCAN+rVV10": {"on_each_member's_sign": {"agree": 2, "disagree": 0}, "on_each_pair's_order": {"agree": 1, "disagree": 0}, "mean_difference": -0.41, "mean_absolute_difference_as_percent_of_the_mean_size": 6.1, "mean_absolute_difference_in_changes_between_members_as_percent_of_their_mean_size": 52.6}, "RPBE against r²SCAN+rVV10": {"on_each_member's_sign": {"agree": 2, "disagree": 0}, "on_each_pair's_order": {"agree": 0, "disagree": 0, "too_close_to_tell": 1}, "mean_difference": -3.01, "mean_absolute_difference_as_percent_of_the_mean_size": 44.9, "mean_absolute_difference_in_changes_between_members_as_percent_of_their_mean_size": 100.0}}}]}